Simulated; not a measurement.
{"formula": "SnIrSe4", "space_group": "C2/m", "property": "plasma frequency and Fermi velocity", "method": {"name": "r²SCAN+rVV10", "program": "The DFT code and BoltzTraP2 26.3.1", "known_error": "In our tests on 28 metals, its plasma frequencies missed the measured ones by 13% in the median and were mostly too high, most of all in the magnets Fe and FeSn, at 1.7 and 2.6 times the measured."}, "notes": ["BoltzTraP2 interpolated the bands from 3302 irreducible k-points. The sums over the Fermi surface are at 300 K, without spin–orbit coupling. The plasma frequency is Drude's, unscreened. All electrons are taken to have one mean free path λ, which isn't calculated. Correlations that make electrons heavier are left out."], "values": {"plasma_frequency_eV": 2.27, "rms_fermi_velocity_1e5_m_per_s": 2.7, "resistivity_times_mean_free_path_1e-16_ohm_m2": 29.2, "lowest_plasma_frequency_eV": 1.61, "highest_plasma_frequency_eV": 3.12, "resistivity_times_mean_free_path_along_best_axis_1e-16_ohm_m2": 16.4, "resistivity_times_mean_free_path_along_worst_axis_1e-16_ohm_m2": 56.3}, "structure": {"cell": {"a": 11.545, "b": 3.707, "c": 6.658, "beta": 102.52}, "sites": [["Sn", "2a", 0, 0, 0], ["Ir", "2d", 0, 0.5, 0.5], ["Se", "4i", 0.1198, 0, 0.3964], ["Se", "4i", 0.369, 0, 0.1523]], "relaxed_in": "r²SCAN+rVV10", "starting_structure": "a calculated one from the Alexandria database"}, "ground_state": {"method": "r²SCAN+rVV10", "program": "dft", "energy_above_hull_meV_per_atom": 45, "magnetic_order": "none"}, "notes_on_the_results": {"notes": ["The plasma frequency is 3.12 eV along b, 1.77 at 4° from [10−1] and 1.61 at 26° from [101], with a root mean square of 2.27. On their own k-mesh, these sums have 0.63 states per eV and atom at the Fermi level.", "The resistivity times λ is 16.4 × 10⁻¹⁶ Ω m² along b, 41.5 at 24° from c and 56.3 at 4° from [101], with a harmonic mean of 29.2."]}, "run_times": {"this_property": ["r²SCAN+rVV10 single point with band energies, 8 runs (6 atoms, 384 k-points): from 9 s (bands at 162 k-points) to 26 s (bands at 1,651 k-points) on 16 vCPUs (AMD EPYC), summing to 2.1 min.", "BoltzTraP2, band interpolation and Boltzmann transport, 3 runs (6 atoms, 4 bands): from 3 s (162 irreducible k-points) to 10 s (1,171 irreducible k-points) on 4 vCPUs (AMD EPYC), summing to 17 s.", "BoltzTraP2, band interpolation and Boltzmann transport (6 atoms, 4 bands, 3,302 irreducible k-points): 26 s on 32 vCPUs (AMD EPYC).", "Together these used 49 vCPU-minutes."]}}